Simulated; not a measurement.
{"formula": "Hf2FeAl3", "space_group": "R-3m", "property": "relaxed structure and formation energy", "method": {"name": "r²SCAN", "program": "dft", "known_error": "On magnetic metals in our tests, it missed measured formation enthalpies by 0.08 eV per atom and volumes by 2% on average. Its competing phases and elements may have used one too. Put on one zero, their energies agreed within 0.13 meV per atom in nine of ten, but about one magnetic run in fifty ended in another state."}, "notes": ["A learned potential took the relaxation's first steps, and DFT finished it. No distortion of lower symmetry was looked for, except any that an order of spins or orbitals brings, so the crystal may be unstable against one.", "The values with spin–orbit coupling rest on a further run, with no atom moved and the spins started along c. All the others leave it out.", "The hull is built from a list of measured and predicted phases of these elements, in the same method. Most of those were relaxed by a learned potential and then loosely by DFT, which in a few left the potential's cell as it was.", "In our tests the cohesive energies of 22 transition metals missed by 0.4 eV per atom on average, and a compound carries its elements' errors in proportion.", "The states at the Fermi level are averaged over about 0.1 eV.", "The formation energy is relative to hcp Hf, ferromagnetic bcc Fe and fcc Al.", "r²SCAN puts the magnetic metals Cr, Fe and Co too low in energy beside many of their compounds, so one that has been made can seem unstable, most of all where that element is among its competing phases. In our tests, the formation energies of CoSb, Co₂P, Zr₂Co, HfCo₂, FeGe, FeSi and Cr₃Si lay about 0.1 to 0.2 eV per atom above measured ones, but those of Pt's alloys with Cr or Fe (CrPt₃, FePt, FePt₃ and Fe₃Pt) lay about as far below.", "r²SCAN can give a metal moments that are too large, or that the real one lacks, and can choose the wrong order."], "values": {"formation_energy_eV_per_atom": -0.459, "energy_above_hull_meV_per_atom": 7, "cohesive_energy_eV_per_atom": 5.15, "band_gap_eV": 0.0, "states_at_fermi_level_per_eV_per_atom": 0.65, "unenhanced_sommerfeld_coefficient_mJ_per_K2_per_mol_of_atoms": 1.53, "density_g_per_cm3": 8.3, "volume_Å3_per_atom": 16.46, "magnetic_order": "ferromagnetic", "kind_of_order_is_decided_in_this_method": true, "net_moment_μB_per_formula_unit": 1.84, "formation_energy_with_spin_orbit_eV_per_atom": -0.461, "band_gap_with_spin_orbit_eV": 0.0, "states_at_fermi_level_with_spin_orbit_per_eV_per_atom": 0.65, "dimensions_of_bonding": 3, "is_polar": false, "nearest_neighbours_Å": {"Fe–Al": 2.58, "Hf–Al": 3.0}, "neighbours": {"Hf": "9 Al (3 at 3.00 and 6 at 3.06 Å), 3 Fe at 3.05 Å and 4 Hf (3 at 3.17 and 1 at 3.19 Å)", "Fe": "6 Al at 2.58 Å and 6 Hf at 3.05 Å [icosahedron]", "Al": "2 Fe at 2.58 Å, 4 Al at 2.61 Å and 6 Hf (2 at 3.00 and 4 at 3.06 Å) [icosahedron]"}, "lowest_mixture_of_other_formulas": [{"formula": "HfAl2", "space_group": "P6_3/mmc", "share_of_atoms": 0.667, "formation_energy_eV_per_atom": -0.512, "structure_is_from": "the Materials Project"}, {"formula": "Hf2Fe3Al", "space_group": "P6_3/mmc", "share_of_atoms": 0.333, "formation_energy_eV_per_atom": -0.335, "structure_is_by_analogy": true}], "energy_above_that_mixture_meV_per_atom": -6}, "structure": {"cell": {"a": 5.215, "c": 12.574}, "sites": [["Hf", "6c", 0, 0, 0.373], ["Fe", "3a", 0, 0, 0], ["Al", "9d", 0.5, 0, 0.5]], "relaxed_in": "r²SCAN", "before_relaxation": {"source": "a calculated one, made by putting other elements into a structure from the Materials Project or the Crystallography Open Database and relaxing it with the learned potential PET-OMat", "space_group": "R-3m", "cell": {"a": 5.214, "c": 12.574}, "sites": [["Hf", "6c", 0, 0, 0.3722], ["Fe", "3a", 0, 0, 0], ["Al", "9d", 0.5, 0, 0.5]]}}, "notes_on_the_results": {"notes": ["The crystal lies 7 meV per atom above another structure of this formula, one from Alexandria in space group P6_3/mmc. That structure has a formation energy of −0.466 eV per atom and 16.4 Å³ per atom, and is listed with 12 atoms in its primitive cell. On its own mesh of k-points, that structure's gap is zero in r²SCAN."]}, "run_times": {"relaxation_and_ground_state": ["The learned potential PET-OMat, first guess at the structure, which DFT may not use (6 atoms): 8 s on 4 vCPUs (Intel Xeon).", "r²SCAN single point, 6 runs: from 7 s (6 atoms, 8×8×8 k-mesh, light settings) to 1.7 min (24 atoms, 256 k-points, spin-polarised) on 4 vCPUs, summing to 3.3 min.", "r²SCAN single point, 4 runs (spin-polarised): from 11 s (12 atoms, 256 k-points, light settings) to 16 s (12 atoms, 512 k-points) on 16 vCPUs, summing to 53 s.", "r²SCAN relaxation, 3 runs (spin-polarised, 4 steps): from 6 s (6 atoms, 432 k-points) to 21 s (24 atoms, 108 k-points) on 16 vCPUs (AMD EPYC), summing to 47 s.", "r²SCAN single point with band energies (6 atoms, 1,024 k-points, bands at 247 k-points, spin-polarised): 11 s on 16 vCPUs (AMD EPYC).", "r²SCAN single point with density of states (6 atoms, 6×6×6 k-mesh, 12×12×12 k-mesh for the density of states, spin-polarised): 6 s on 16 vCPUs (AMD EPYC).", "r²SCAN+SOC single point with density of states (6 atoms, 6×6×6 k-mesh, 12×12×12 k-mesh for the density of states): 45 s on 16 vCPUs (AMD EPYC).", "Together these used 57 vCPU-minutes."]}}